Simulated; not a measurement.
{"formula": "Zr4C3N", "space_group": "R-3m", "property": "plasma frequency and Fermi velocity", "method": {"name": "r²SCAN", "program": "The DFT code and BoltzTraP2 26.3.1", "known_error": "In our tests on 28 metals, its plasma frequencies missed the measured ones by 13% in the median and were mostly too high, most of all in the magnets Fe and FeSn, at 1.7 and 2.6 times the measured."}, "notes": ["BoltzTraP2 interpolated the bands from 515 irreducible k-points. The sums over the Fermi surface are at 300 K, without spin–orbit coupling. The plasma frequency is Drude's, unscreened. All electrons are taken to have one mean free path λ, which isn't calculated. Correlations that make electrons heavier are left out."], "caution": "The crystal's structure or ground state is in some doubt; see the notes after the results.", "structure": {"cell": {"a": 3.314, "c": 32.417}, "sites": [["Zr", "6c", 0, 0, 0.1241], ["Zr", "6c", 0, 0, 0.3745], ["C", "3a", 0, 0, 0], ["C", "6c", 0, 0, 0.2481], ["N", "3b", 0, 0, 0.5]], "relaxed_in": "r²SCAN", "starting_structure": "a calculated one from the Materials Project"}, "values": {"plasma_frequency_eV": 4.4, "rms_fermi_velocity_1e5_m_per_s": 8.47, "resistivity_times_mean_free_path_1e-16_ohm_m2": 21.8, "lowest_plasma_frequency_eV": 3.24, "highest_plasma_frequency_eV": 4.88, "resistivity_times_mean_free_path_along_best_axis_1e-16_ohm_m2": 17.8, "resistivity_times_mean_free_path_along_worst_axis_1e-16_ohm_m2": 39.8}, "ground_state": {"method": "r²SCAN", "program": "dft", "energy_above_hull_meV_per_atom": 7, "magnetic_order": "none"}, "notes_on_the_results": {"notes": ["The plasma frequency is 4.88 eV in the ab plane and 3.24 along c, with a root mean square of 4.40.", "The resistivity times λ is 17.8 × 10⁻¹⁶ Ω m² in the ab plane and 39.8 along c, with a harmonic mean of 21.8.", "The remaining notes are on the crystal's structure and ground state.", "The crystal lies 7 meV per atom above another structure of this formula, one from our own calculations in space group Pm-3m."]}, "run_times": {"this_property": ["r²SCAN single point with band energies, 2 runs (8 atoms, 432 k-points): 9 s (bands at 88 k-points) and 12 s (bands at 198 k-points) on 4 vCPUs (AMD EPYC).", "r²SCAN single point with band energies, 3 runs (8 atoms, 432 k-points): from 6 s (bands at 320 k-points) to 9 s (bands at 515 k-points) on 16 vCPUs (AMD EPYC), summing to 22 s.", "BoltzTraP2, band interpolation and Boltzmann transport, 3 runs (8 atoms, 4 bands): from 8 s (515 irreducible k-points) to 9 s (198 irreducible k-points) on 4 vCPUs, summing to 26 s.", "Together these used 9.0 vCPU-minutes."]}}